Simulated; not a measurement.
{"series": "Capture at the (+3/+2) level of Hf_In in crystalline InGaZnO₄, with Ga and Zn ordered in rows, alone and with a neighbouring defect", "what_changes": "the neighbour", "about": "These values are gathered from the members' own records, and the series may have further members that aren't given here. A pair of members is compared in the methods that have both. The methods disagree on it if two put it in opposite orders, each by more than any stated margin, and it's otherwise too close to tell if one is within that margin. Signs are counted likewise. A percentage is null where the mean size is within the margin. Agreement between methods doesn't show that they're right.", "quantities": [{"quantity": "the level above the valence band, in eV", "methods_and_checks": ["DFT, in supercells of 120 to 224 sites, with the screened hybrid HSE06, r²SCAN with 1/ε∞ of exact exchange (DD-r²SCAN), the middle-range hybrid HISS and plain r²SCAN. Each has its own band edges and its own curves, along the line between the two charges' minima. A small v is a vacancy. HSE06's levels passed their lab check, missing 55 measured ones, mostly in Si, Ge and GaN, by 0.13 eV on average (10% of the gap), while HISS's and r²SCAN's failed it. HSE06's differences within a host missed by 0.14 eV, nearly their own mean size, its only three in oxides were about 0.4 eV too shallow, and no gate oxide or silicon nitride was checked."], "members": [{"member": "Hf_In–v_Ga", "note": "It lies on site 1 of In's 2 kinds (6 O at a mean 2.19 Å in the crystal). Its own record has further notes. It's outside the gap in r²SCAN. The search for starts, in HSE06 or r²SCAN, met a state well under its own lowest Hf_In–v_Ga(+2), at this charge or another, in which the host had rearranged further or another defect had formed. That state wasn't taken as a start.", "HSE06": 0.48, "DD-r²SCAN": 1.15}, {"member": "Hf_In–v_O", "note": "It lies on site 1 of In's 2 kinds (6 O at a mean 2.19 Å in the crystal) and site 2 of O's 4 kinds (1 Ga and 3 In at a mean 2.15 Å in the crystal). +2 is never the stable charge. Its own record has further notes.", "HSE06": 2.72, "DD-r²SCAN": 3.31, "HISS": 3.44, "r²SCAN": 1.67}]}, {"quantity": "the mean of the two charges' relaxation energies, in eV", "methods_and_checks": ["DFT, in supercells of 120 to 224 sites, with the screened hybrid HSE06, r²SCAN with 1/ε∞ of exact exchange (DD-r²SCAN), the middle-range hybrid HISS and plain r²SCAN. Each has its own band edges and its own curves, along the line between the two charges' minima. A small v is a vacancy. These missed their lab check: 20 in HSE06, mostly in GaN, were too large by 0.17 eV on average (53% of their mean), as an offset and not a factor, though changes within a host were good to 28%."], "members": [{"member": "Hf_In–v_Ga", "note": "It lies on site 1 of In's 2 kinds (6 O at a mean 2.19 Å in the crystal). Its own record has further notes.", "HSE06": 1.02, "DD-r²SCAN": 1.23, "HISS": 1.33}, {"member": "Hf_In–v_O", "note": "It lies on site 1 of In's 2 kinds (6 O at a mean 2.19 Å in the crystal) and site 2 of O's 4 kinds (1 Ga and 3 In at a mean 2.15 Å in the crystal). +2 is never the stable charge. Its own record has further notes. HSE06's, DD-r²SCAN's, HISS's and r²SCAN's rest on an extended curve.", "HSE06": 0.92, "DD-r²SCAN": 1.07, "HISS": 1.14}]}, {"quantity": "the classical barrier to capturing an electron, in eV, where the level is in the gap and the curves give one under 2.5", "methods_and_checks": ["DFT, in supercells of 120 to 224 sites, with the screened hybrid HSE06, r²SCAN with 1/ε∞ of exact exchange (DD-r²SCAN), the middle-range hybrid HISS and plain r²SCAN. Each has its own band edges and its own curves, along the line between the two charges' minima. A small v is a vacancy. These missed their lab check: half of 16 in HSE06 were 0.12 to 2.3 eV where the measured activation energy is under 0.09, so a high one doesn't show that the real capture is slow."], "members": [{"member": "Hf_In–v_Ga", "note": "It lies on site 1 of In's 2 kinds (6 O at a mean 2.19 Å in the crystal). Its own record has further notes. HSE06's, DD-r²SCAN's and HISS's rest on an extended curve."}, {"member": "Hf_In–v_O", "note": "It lies on site 1 of In's 2 kinds (6 O at a mean 2.19 Å in the crystal) and site 2 of O's 4 kinds (1 Ga and 3 In at a mean 2.15 Å in the crystal). +2 is never the stable charge. Its own record has further notes. HSE06's, DD-r²SCAN's, HISS's and r²SCAN's rest on an extended curve.", "HSE06": 0.08, "DD-r²SCAN": 0.01, "HISS": 0.05}]}, {"quantity": "the classical barrier to capturing a hole, in eV, where the level is in the gap and the curves give one under 2.5", "methods_and_checks": ["DFT, in supercells of 120 to 224 sites, with the screened hybrid HSE06, r²SCAN with 1/ε∞ of exact exchange (DD-r²SCAN), the middle-range hybrid HISS and plain r²SCAN. Each has its own band edges and its own curves, along the line between the two charges' minima. A small v is a vacancy. These missed their lab check: half of 16 in HSE06 were 0.12 to 2.3 eV where the measured activation energy is under 0.09, so a high one doesn't show that the real capture is slow."], "members": [{"member": "Hf_In–v_Ga", "note": "It lies on site 1 of In's 2 kinds (6 O at a mean 2.19 Å in the crystal). Its own record has further notes. DD-r²SCAN's rests on an extended curve.", "HSE06": 0.06, "DD-r²SCAN": 0.0, "HISS": 0.01}, {"member": "Hf_In–v_O", "note": "It lies on site 1 of In's 2 kinds (6 O at a mean 2.19 Å in the crystal) and site 2 of O's 4 kinds (1 Ga and 3 In at a mean 2.15 Å in the crystal). +2 is never the stable charge. Its own record has further notes."}]}]}